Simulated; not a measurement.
{"formula": "Y3IrO6", "space_group": "R-3", "property": "spin–orbit splittings at the band edges", "method": {"name": "r²SCAN with spin–orbit coupling", "program": "dft", "known_error": "In our tests on 11 semiconductors with no atom heavier than tellurium, r²SCAN's split-off energies were typically 5% under the measured ones (in Carrier and Wei, arXiv:cond-mat/0403409), while its gaps are usually too narrow, and its spin splittings have had only one test against measurement (Sakano et al., arXiv:1205.3005)."}, "notes": ["The bands, and so the gap, were made self-consistent with spin–orbit coupling, with no atom moved.", "The crystal has an inversion, which with time reversal keeps every level twofold, so no band's spins are split.", "Coordinates of k are in the reciprocal axes of the conventional cell.", "The remaining notes are on the crystal's structure and ground state.", "In our tests on compounds of Rh, Ir, Pd, Pt or Au with oxygen or a halogen, the gap in r²SCAN was typically 30 to 50% narrower than HSE06's, which may itself be too wide.", "With spin–orbit coupling a gap in r²SCAN is usually too narrow, so it needn't be nearer the real one than the gap without."], "structure": {"cell": {"a": 9.669, "c": 9.996}, "sites": [["Y", "18f", 0.0464, 0.267, 0.1865], ["Ir", "3a", 0, 0, 0], ["Ir", "3b", 0, 0, 0.5], ["O", "18f", 0.0305, 0.197, 0.8939], ["O", "18f", 0.0366, 0.2094, 0.4017]], "relaxed_in": "r²SCAN", "starting_structure": "a calculated one from the Alexandria database"}, "values": {"r²SCAN_gap_without_the_coupling_eV": 2.46, "r²SCAN_gap_with_the_coupling_eV": 2.25, "valence_top_at": "zone-boundary point k = (0.5, 0.5, 0)", "conduction_bottom_at": "zone-boundary point k = (0.5, 0.5, 0)", "valence_spin_splitting_meV": 0, "valence_spin_splitting_coefficient_α_eV_Å": 0, "conduction_spin_splitting_meV": 0, "conduction_spin_splitting_coefficient_α_eV_Å": 0}, "ground_state": {"method": "r²SCAN", "program": "dft", "energy_above_hull_meV_per_atom": 78, "magnetic_order": "none"}, "notes_on_the_results": {"notes": ["Without the coupling, the valence edge at the zone-boundary point k = (0.5, 0.5, 0) has three levels within 263 meV. With it, the second pair of levels there lies 546 meV lower than the first, and the third 765 meV lower. The closest fit to one threefold level has a split-off energy of 627 meV, with the reverse of the coupling's sign in p orbitals. That doesn't count as a value, since without the coupling another level lies 720 meV lower, and the coupling here may be strong enough to mingle the two.", "Without the coupling, the conduction edge isn't a threefold level that lies clear of the other bands, so it gets no split-off energy."]}, "run_times": {"this_property": ["r²SCAN+SOC single point with band energies (20 atoms, 54 k-points, with a search for the band edges over many further k-points): 12 s on 16 vCPUs (AMD EPYC)."]}}